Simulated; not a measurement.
{"formula": "Ag5Al3", "space_group": "Fmm2", "property": "Bader charges", "method": {"name": "r²SCAN, with Bader's analysis of the density", "program": "our DFT code", "known_error": "In our tests on over 100 crystals, our DFT code's and VASP's mean charges of an element differed by 0.01 e in the median, and by about 0.3 e at most, in perchlorates, where our DFT code's match a calculation with all the electrons."}, "notes": ["Sites are numbered by element in the order of the structure's list, and are given only where an element's atoms differ by 0.05 e or more.", "A Bader charge is not an oxidation state: in a salt it's usually smaller, and in an alloy it also counts how the atoms share the space.", "Our own script averages the atoms' charges, and gives any maximum of the density on a bond between two like atoms of a non-metal or metalloid to those atoms.", "Electrons between the atoms, as in an electride, count as an atom's unless the density has a maximum there."], "values": {"mean_charges_e": {"Ag": -0.52, "Al": 0.87}, "charges_of_unlike_sites_e": {"Ag1": -0.5, "Ag2": -0.49, "Ag3": -0.74, "Ag4": -0.44}, "mean_basin_volumes_Å3": {"Ag": 19.1, "Al": 12.3}}, "structure": {"cell": {"a": 5.904, "b": 7.975, "c": 11.243}, "sites": [["Ag", "4a", 0, 0, 0], ["Ag", "4a", 0, 0, 0.2471], ["Ag", "4a", 0, 0, 0.5145], ["Ag", "8b", 0.25, 0.25, 0.3719], ["Al", "4a", 0, 0, 0.7578], ["Al", "8b", 0.25, 0.25, 0.1239]], "relaxed_in": "r²SCAN", "starting_structure": "a calculated one from the Alexandria database"}, "ground_state": {"method": "r²SCAN", "program": "our DFT code", "energy_above_hull_meV_per_atom": 34, "magnetic_order": "none"}, "notes_on_the_results": {"notes": ["The remaining notes are on the crystal's structure and ground state.", "Another structure of this formula, one from Alexandria in space group C2/m, lies 13 meV per atom below the crystal."]}, "run_times": {"this_property": ["Our DFT code, r²SCAN single point with Bader charges (8 atoms, 720 k-points): 41 s on 4 vCPUs (Intel Xeon)."]}}